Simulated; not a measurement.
{"formula": "MgCdS2", "space_group": "Cm", "property": "Seebeck coefficient against doping and temperature", "of": {"carriers": "electrons"}, "method": {"name": "Boltzmann equation at a constant relaxation time, on HSE06's bands with spin–orbit coupling, as our own script fitted them to its levels and r²SCAN's", "program": "The DFT code and BoltzTraP2 26.3.1", "known_error": "In our only tests with gaps over 1 eV in r²SCAN, on three oxides and TiCoSb, whose gaps reach 2.2 eV, it fell short of all 14 measured coefficients, typically by a third."}, "notes": ["BoltzTraP2 interpolated the bands from 299 k-points that symmetry leaves distinct, and misses further points near the edges by about 1 meV.", "Each mass is that of one parabolic band with as many electrons and the same conductivity or Seebeck coefficient.", "The values without an axis are for grains of all orientations side by side. In so low a symmetry the axes are the conductivity's principal ones, which are found anew at each doping and temperature.", "While one sign of carrier conducts, the coefficient depends on how the relaxation time changes with energy, and not on its length. The second set of values has scattering in proportion to the density of states, which in doped crystals missed measurements by more, nearly always falling short, and sometimes had the wrong sign.", "The highest power factor is sought among the dopings of 10¹⁷ to 10²¹ per cm³ that give the coefficient the carriers' own sign, and leave the Fermi level within 0.5 eV of the gap.", "Doping only moves the Fermi level in the static crystal's bands, which is crude at 10²¹ per cm³. Phonon drag and polarons are left out, and whether the crystal can be so doped or so heated isn't calculated.", "The remaining notes are on the crystal's structure and ground state.", "The gap in r²SCAN is typically 20 to 30% too narrow, by our tests."], "caution": "Some of these results are doubtful; see the notes after them.", "values": {"net_doping_per_cm3": [1e+18, 1e+19, 1e+20, 1e+21], "seebeck_coefficient_microvolt_per_K": {"300 K": [-309, -133, -35, null], "600 K": [-400, -210, -69, null], "900 K": [-454, -260, -100, null]}, "seebeck_coefficient_with_scattering_by_density_of_states_microvolt_per_K": {"300 K": [-260, -95, -17, null], "600 K": [-348, -162, -36, null], "900 K": [-400, -208, -57, null]}, "seebeck_coefficient_by_axis_microvolt_per_K": {"best conducting": {"300 K": [-309, -133, -35, null], "600 K": [-400, -210, -69, null], "900 K": [-454, -260, -100, null]}, "second": {"300 K": [-309, -133, -35, null], "600 K": [-400, -210, -69, null], "900 K": [-454, -261, -100, null]}, "third": {"300 K": [-309, -132, -35, null], "600 K": [-399, -209, -68, null], "900 K": [-453, -260, -99, null]}}, "conductivity_over_relaxation_time_1e18_per_ohm_m_s": {"300 K": [0.12, 1.1, 9.7, null], "600 K": [0.11, 1.1, 9.5, null], "900 K": [0.1, 1.0, 9.3, null]}, "conductivity_over_relaxation_time_by_axis_1e18_per_ohm_m_s": {"best conducting": {"300 K": [0.12, 1.2, 10, null], "600 K": [0.11, 1.1, 9.8, null], "900 K": [0.11, 1.1, 9.6, null]}, "second": {"300 K": [0.12, 1.1, 9.8, null], "600 K": [0.11, 1.1, 9.6, null], "900 K": [0.11, 1.0, 9.4, null]}, "third": {"300 K": [0.11, 1.1, 9.3, null], "600 K": [0.11, 1.0, 9.1, null], "900 K": [0.1, 1.0, 8.9, null]}}, "fermi_level_above_the_conduction_band_bottom_eV": {"300 K": [-0.02, 0.06, 0.3, null], "600 K": [-0.11, 0.03, 0.29, null], "900 K": [-0.21, -0.02, 0.28, null]}, "conductivity_mass_in_electron_masses": {"300 K": [0.24, 0.25, 0.29, null], "600 K": [0.26, 0.26, 0.3, null], "900 K": [0.27, 0.27, 0.3, null]}, "seebeck_mass_in_electron_masses": {"300 K": [0.24, 0.24, 0.25, null], "600 K": [0.24, 0.24, 0.26, null], "900 K": [0.25, 0.25, 0.26, null]}, "highest_power_factor_over_relaxation_time_1e10_W_per_m_K2_s": {"300 K": 2.0, "600 K": 5.4, "900 K": 9.7}, "doping_at_that_power_factor_per_cm3": {"300 K": 1e+19, "600 K": 3e+19, "900 K": 5e+19}, "seebeck_coefficient_at_that_power_factor_microvolt_per_K": {"300 K": -130, "600 K": -136, "900 K": -138}, "gap_of_these_bands_eV": 3.12}, "structure": {"cell": {"a": 13.527, "b": 4.083, "c": 7.053, "beta": 100.11}, "sites": [["Mg", "2a", 0, 0, 0], ["Mg", "2a", 0.2528, 0, 0.754], ["Cd", "2a", 0.5027, 0, 0.5044], ["Cd", "2a", 0.7496, 0, 0.2451], ["S", "2a", 0.0692, 0, 0.7013], ["S", "2a", 0.3116, 0, 0.4454], ["S", "2a", 0.5583, 0, 0.178], ["S", "2a", 0.816, 0, 0.9287]], "relaxed_in": "r²SCAN", "starting_structure": "a calculated one from the Alexandria database"}, "ground_state": {"method": "r²SCAN", "program": "dft", "energy_above_hull_meV_per_atom": 17, "magnetic_order": "none"}, "notes_on_the_results": {"notes": ["The bands are r²SCAN's, corrected by a fit to HSE06's own levels at 55 k-points. Near the edges the fit misses a point that is left out of it by about 1 meV, on average.", "The bands have a gap of 3.12 eV, against a gap of 2.60 eV in r²SCAN with spin–orbit coupling.", "Within 0.3 eV of their bottom, the conduction bands have minima at Γ (one valley).", "A null Seebeck coefficient at one doping is where the Fermi level would lie over 0.5 eV beyond the gap, which wasn't calculated."]}, "run_times": {"this_property": ["r²SCAN+SOC single point with band energies, 4 runs (8 atoms, 60 k-points): from 9 s (bands at 7 k-points) to 40 s (bands at 113 k-points) on 16 vCPUs (AMD EPYC), summing to 95 s.", "Gaussian-process model of a hybrid's correction to the bands, 3 runs: 2 to 3 s each on 4 vCPUs (AMD EPYC), summing to 7 s.", "HSE06+SOC single point with band energies, 2 runs (8 atoms, 16 k-points, light settings): 1.7 min (bands at 20 k-points) and 2.0 min (bands at 28 k-points) on 16 vCPUs (AMD EPYC).", "BoltzTraP2, band interpolation and Boltzmann transport (8 atoms, 16 bands, 299 irreducible k-points): 9 s on 4 vCPUs (AMD EPYC).", "BoltzTraP2, band interpolation and search for valleys (8 atoms, 16 bands, 299 irreducible k-points): 4 s on 4 vCPUs (AMD EPYC).", "Together these used 86 vCPU-minutes."]}}